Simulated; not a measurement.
{"formula": "BaSc2Si3O10", "space_group": "P2_1/m", "property": "Seebeck coefficient against doping and temperature", "of": {"carriers": "holes"}, "method": {"name": "Boltzmann equation at a constant relaxation time, on HSE06's bands with spin–orbit coupling", "program": "The DFT code and BoltzTraP2 26.3.1", "known_error": "In our only tests with gaps over 1 eV in r²SCAN, on three oxides and TiCoSb, whose gaps reach 2.2 eV, it fell short of all 14 measured coefficients, typically by a third. Our tests had bands that were fitted to HSE06's levels at fewer k-points. Our checks add no k-points between the lines that a note describes, so a value can occasionally be off by several times what they show, above all where many bands cross near an edge, as in a supercell."}, "notes": ["Each mass is that of one parabolic band with as many holes and the same conductivity or Seebeck coefficient.", "The values without an axis are for grains of all orientations side by side. In so low a symmetry the axes are the conductivity's principal ones, which are found anew at each doping and temperature.", "While one sign of carrier conducts, the coefficient depends on how the relaxation time changes with energy, and not on its length. The second set of values has scattering in proportion to the density of states, which in doped crystals missed measurements by more, nearly always falling short, and sometimes had the wrong sign.", "Doping only moves the Fermi level in the static crystal's bands, which is crude at 10²¹ per cm³. Phonon drag and polarons are left out, and whether the crystal can be so doped or so heated isn't calculated.", "The remaining notes are on the crystal's structure and ground state.", "The gap in r²SCAN is typically 20 to 30% too narrow, by our tests."], "caution": "Some of these results are doubtful; see the notes after them.", "structure": {"cell": {"a": 5.281, "b": 11.948, "c": 6.602, "beta": 107.19}, "sites": [["Ba", "2e", 0.2396, 0.25, 0.4758], ["Sc", "4f", 0.1518, 0.6018, 0.1777], ["Si", "2e", 0.427, 0.25, 0.0121], ["Si", "4f", 0.3028, 0.5537, 0.7104], ["O", "2e", 0.1238, 0.25, 0.8614], ["O", "2e", 0.6539, 0.25, 0.8928], ["O", "4f", 0.102, 0.5424, 0.8577], ["O", "4f", 0.1482, 0.6116, 0.4865], ["O", "4f", 0.4566, 0.0608, 0.6989], ["O", "4f", 0.4587, 0.1424, 0.1686]], "relaxed_in": "r²SCAN", "starting_structure": "a measured one from the Crystallography Open Database"}, "values": {"net_doping_per_cm3": [1e+18, 1e+19, 1e+20, 1e+21], "seebeck_coefficient_microvolt_per_K": {"300 K": [704, 505, 308, 124], "600 K": [777, 579, 381, 186], "900 K": [818, 619, 421, 224]}, "seebeck_coefficient_with_scattering_by_density_of_states_microvolt_per_K": {"300 K": [653, 455, 258, 75], "600 K": [734, 535, 337, 144], "900 K": [784, 585, 387, 192]}, "seebeck_coefficient_by_axis_microvolt_per_K": {"best conducting": {"300 K": [698, 500, 303, 118], "600 K": [764, 565, 367, 170], "900 K": [799, 600, 402, 204]}, "second": {"300 K": [null, null, null, null], "600 K": [null, null, null, null], "900 K": [null, null, null, null]}, "third": {"300 K": [730, 531, 335, 153], "600 K": [804, 606, 407, 211], "900 K": [837, 639, 440, 242]}}, "conductivity_over_relaxation_time_1e18_per_ohm_m_s": {"300 K": [0.0047, 0.047, 0.46, 3.8], "600 K": [0.0028, 0.028, 0.28, 2.4], "900 K": [0.0019, 0.019, 0.19, 1.7]}, "conductivity_over_relaxation_time_by_axis_1e18_per_ohm_m_s": {"best conducting": {"300 K": [0.0076, 0.076, 0.74, 6.0], "600 K": [0.0042, 0.042, 0.41, 3.5], "900 K": [0.0026, 0.026, 0.26, 2.3]}, "second": {"300 K": [null, null, null, null], "600 K": [null, null, null, null], "900 K": [null, null, null, null]}, "third": {"300 K": [0.0024, 0.024, 0.24, 2.2], "600 K": [0.0018, 0.018, 0.18, 1.6], "900 K": [0.0013, 0.013, 0.13, 1.3]}}, "fermi_level_below_the_valence_band_top_eV": {"300 K": [-0.16, -0.1, -0.04, 0.04], "600 K": [-0.37, -0.25, -0.13, -0.01], "900 K": [-0.61, -0.43, -0.25, -0.07]}, "conductivity_mass_in_electron_masses": {"300 K": [5.9, 6.0, 6.1, 7.4], "600 K": [10, 10, 10, 12], "900 K": [15, 15, 15, 16]}, "seebeck_mass_in_electron_masses": {"300 K": [5.1, 5.1, 5.1, 4.7], "600 K": [4.5, 4.5, 4.5, 4.3], "900 K": [4.1, 4.1, 4.1, 3.9]}, "highest_power_factor_over_relaxation_time_1e10_W_per_m_K2_s": {"300 K": 6.6, "600 K": 8.4, "900 K": 8.7}, "doping_at_that_power_factor_per_cm3": {"300 K": 5e+20, "600 K": 1e+21, "900 K": 1e+21}, "seebeck_coefficient_at_that_power_factor_microvolt_per_K": {"300 K": 174, "600 K": 189, "900 K": 224}, "gap_of_these_bands_eV": 6.82}, "ground_state": {"method": "r²SCAN", "program": "dft", "energy_above_hull_meV_per_atom": 0, "magnetic_order": "none"}, "notes_on_the_results": {"notes": ["The holes are so heavy that they may hop rather than move in bands, which the calculation assumes.", "HSE06's levels were calculated at every k-point. A rough fit to them, from r²SCAN's bands, served only to choose the first of those k-points.", "The bands have a gap of 6.82 eV, against a gap of 5.43 eV in r²SCAN with spin–orbit coupling.", "Within 0.3 eV of their top, the valence bands have maxima at Γ (one valley), at the zone-boundary point k = (0, 0.5, 0) (one valley, 0.05 eV lower), at a point near k = (0.24, 0, 0.3) (2 valleys, 0.17 eV lower) and at the zone-boundary point k = (0, 0.5, 0.5) (one valley, 0.21 eV lower). Here k is in the reciprocal axes of the conventional cell. Valleys with a barrier of under 15 meV between them count as one. Where two bands cross, the interpolation can make the crossing look like a valley.", "The sums count the calculated bands' states within 1.2 eV of the band edges, with BoltzTraP2's limit on the Fermi function's argument (fd._FD_XMAX) set to 60. For the second set, our script finds the mean squared velocity at each energy in bins of 0.005 meV, on up to eight randomly shifted k-meshes.", "BoltzTraP2 interpolated the bands from 270 k-points that symmetry leaves distinct, and misses further points near the edges by about 2 meV. The crystal's lattice planes lie up to 11.9 Å apart, so each k-point near a band edge was put on a line of 16 across the zone, at right angles to those planes. As a check, the sums were repeated with lines of half as many, and with a Fourier series that is smoother from one line to the next, each time with other random shifts. That changes the given tables of Seebeck coefficients and conductivities by 4% or less, with a coefficient's size taken as at least 86 μV/K and at most 500. Any that it changes by over 5%, or doesn't give, is null, as is an axis's coefficient wherever its conductivity is. So is any mass or power factor that rests on one, or itself changes by over 10%, or whose best doping isn't settled.", "The highest power factor is sought among the dopings of 10¹⁷ to 10²¹ per cm³ that give the coefficient the carriers' own sign, and leave the Fermi level within 0.5 eV of the gap. At 900 K it is still rising at one of those limits."]}, "run_times": {"this_property": ["r²SCAN+SOC single point with band energies, 4 runs (32 atoms, 24 k-points): from 20 s (bands at 7 k-points) to 55 s (bands at 49 k-points) on 16 vCPUs (AMD EPYC), summing to 2.8 min.", "Gaussian-process model of a hybrid's correction to the bands, 4 runs: 1 to 3 s each on 4 vCPUs (AMD EPYC), summing to 8 s.", "HSE06+SOC single point with band energies, 6 runs (32 atoms, 12 k-points, light settings): from 68 s (bands at 6 k-points) to 87 s (bands at 9 k-points) on 32 vCPUs (AMD EPYC), summing to 8.1 min.", "HSE06+SOC single point with band energies, 8 runs (32 atoms, 12 k-points, light settings): from 2.6 min (bands at 5 k-points) to 20 min (bands at 44 k-points) on 32 vCPUs (Intel Xeon), summing to 89 min.", "BoltzTraP2, band interpolation and Boltzmann transport, 3 runs (32 atoms, 30 bands): from 28 s (150 irreducible k-points) to 38 s (270 irreducible k-points) on 4 vCPUs (AMD EPYC), summing to 1.7 min.", "BoltzTraP2, band interpolation and search for valleys (32 atoms, 30 bands, 44 irreducible k-points): 2 s on 4 vCPUs (AMD EPYC).", "Together these used 53 vCPU-hours."]}}